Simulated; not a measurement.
{"material": "a (001) superlattice of rock-salt MgO and BeO, with 2 and 1 planes of cations in turn, stress-free", "wanted": "its permittivity, soft modes and gap, as a capacitor's dielectric", "series": ["a (001) superlattice of rock-salt MgO and BeO, stress-free: the number of planes of each changes", "a (001) superlattice of rock-salt MgO and another oxide, with 2 and 1 planes of cations in turn, stress-free: that oxide changes", "a (hkl) superlattice of rock-salt MgO and BeO, with 2 and 1 planes of cations in turn, stress-free: the layers' plane changes"], "method": "Plane-wave PAW DFT in VASP 6.6.1 (a patched build, r10 and r13), at 0 K and without spin, in a neutral periodic cell, Mg₈Be₄O₁₂. It has a cutoff of 600 eV, mostly the GW potentials, a correction for Pulay stress, and 9 k-points, moved a quarter of a step off Γ. The learned potential PET-MAD searched for distortions from 34 shaken starts, and PBEsol relaxed its lowest 3 minima and went on from the lowest. Each functional relaxed the atoms and the lattice itself, and went on downhill wherever a vibration at Γ was unstable, alone or with a strain, whose stiffness was taken from the learned potential. So only distortions with this cell's period were tried. PBEsol then relaxed the cell again from the lowest minimum of at least eight more searches, each four times as long as the first and from another seed. The other functionals relaxed PBEsol's lowest too, and each kept its own lowest. Since the functionals then had different forms of the rock-salt cell, r²SCAN+rVV10, PBEsol and the LDA each relaxed another functional's form too. That gave no minimum of this phase over 0.5 meV per formula unit below the one that each functional already had, which may be such a form itself. Lower forms may remain. Force constants are by central differences: along all 69 directions in PBEsol, and along the soft and polar ones (9 in r²SCAN+rVV10 and 20 in the LDA) in the others, with PBEsol's between the rest. Optical permittivities and Born charges are by perturbation theory, which VASP doesn't have for meta-GGAs. So each permittivity that is labelled r²SCAN+rVV10 has that functional's structure and forces, but PBEsol's optical part and Born charges on that structure. For fields of 1 MV/cm, the atoms are relaxed at fixed strain under the field's forces on their zero-field Born charges, with the symmetry that the field leaves. Gaps are on a finer mesh through Γ. A hybrid's is for the r²SCAN+rVV10 structure, as PBEsol's gap there plus the hybrid's change from it on a coarse mesh. The dielectric-dependent hybrid is PBE0 with its share of exact exchange set to 1 over PBEsol's mean optical permittivity there.", "definitions": "Permittivities are relative and at fixed strain, for one domain with classical ions at 0 K, and have no part from moving walls, hopping defects or carriers. a, b and c are the conventional axes of the ideal rock-salt structure, as this cell deforms them. Where it shears them, values along a, b and c are along the three perpendicular directions that lie nearest to them. A mean is a third of the trace. A numerical range is for every force constant being 0.1 eV/Å² stiffer or softer, and a permittivity is given as over a value where a direction that carries a dipole is too flat to resolve. The permittivity between two fields is the change in electric displacement over the change in field, each applied to the relaxed cell. An axis's soft mode is the lowest transverse vibration that gives at least a tenth of the ions' permittivity along it, or else the one that gives most. Where several give about a tenth, a slight change in the forces can change which that is. A negative frequency is an imaginary one. A polar distortion is one that allows a polarisation which the ions on their ideal sites wouldn't, and may be only a dopant's off-centring. Shifts are from the nearest ideal sites, less the anions' mean shift. Their polarisation has no part from the electrons, and includes that of the atoms that move around a dopant or vacancy, which isn't ferroelectricity. Space groups hold within 0.012 Å, and coordinations are Hoppe's effective ones. A cell's framework is the bonds of the cations on Mg's sites, up to 1.3 times each one's mean length. The cell counts as its phase while it keeps most of the ideal framework's bonds, gains few others, and keeps roughly its shape, so it may be tilted, distorted, or rebuilt around a dopant.", "known_errors": ["Against measurements, where the first method is judged by marks that were set beforehand. In these checks alone, a cell with any polar distortion counts as having a 1/ε of 0, since none of the measured crystals is ferroelectric.", "1/ε of rock-salt oxides at room temperature, in r²SCAN+rVV10, PBEsol and the LDA: 4 values are off by a mean 20%, 32% and 29%, or with signs −18%, −32% and −27% (mark 20%). That passes.", "1/ε between undoped oxides or their axes, in r²SCAN+rVV10, PBEsol and the LDA: 20 changes are off by 23%, 24% and 26% of their mean size (mark 50%); the sign is right in 20, 20 and 20 of 20 (mark 80%). That passes. Scored again afterwards, with each polar cell's own permittivity: 20 changes are off by 24%, 26% and 26% of their mean size; the sign is right in 20, 19 and 20 of 20.", "The permittivity in a field has no check against measurements for such oxides.", "Undoped oxides' soft modes at room temperature, in r²SCAN+rVV10, PBEsol and the LDA: 11 values are off by a mean 17%, 27% and 15%, or with signs −14%, −27% and −9% (mark 15%). That misses.", "Undoped oxides' lattice constants at room temperature, in r²SCAN+rVV10, PBEsol and the LDA: 12 values are off by a mean 0.2%, 0.3% and 1.2%, or with signs −0.2%, −0.3% and −1.2% (mark 0.5%). That passes.", "Undoped oxides' optical permittivity, which for the first method is PBEsol's on its structure, in r²SCAN+rVV10, PBEsol and the LDA: 7 values are off by a mean 15%, 16% and 15%, or with signs 15%, 16% and 15% (mark 10%). That misses.", "Undoped oxides' gaps, mostly optical ones, in HSE06, the dielectric-dependent hybrid, r²SCAN+rVV10, PBEsol and the LDA: 18 values are off by a mean 8%, 6%, 29%, 42% and 40%, or with signs −2.6%, 3.0%, −29%, −42% and −40% (mark 10%); 11 changes are off by 38%, 20%, 38%, 48% and 43% of their mean size (mark 50%); the sign is right in 10, 11, 10, 9 and 10 of 11 (mark 80%). That passes.", "No superlattice has a check against measurements.", "Measured films of about Mg₁₃Be₃O₁₆ have a permittivity of 18 (Lee and others), nearly twice MgO's, which this method misses: r²SCAN+rVV10 gives about 9.6, against MgO's 9.5.", "A finer k-mesh moved a soft mode's force constant by up to 0.1 eV/Å² in rutile, anatase and SrTiO₃, which is about 3% of a permittivity of 100, and 30% of one of 1,000. Equivalent axes can differ by as much. Four cases were repeated whole on finer meshes, which moved their gaps by under 1%.", "In the first 63 repeats in Quantum ESPRESSO, with other potentials, PBEsol's 1/ε differed by a median 3%. Soft crystals differed more: KTaO₃'s permittivity was about 330 here and 2,500 there, and BaO's 109 and 75.", "The learned potential slightly favours polar forms. Of the first 135 cells that were searched again from another seed, two ended lower, by 1 and 4 meV per formula unit. "], "doubts": ["Some of these results are doubtful; see the notes after them."], "static_permittivity_normal_to_the_layers": {"r²SCAN+rVV10": 8.84, "PBEsol": 9.18, "LDA": 33.8}, "static_permittivity_along_a_b_c": {"r²SCAN+rVV10": [8.12, 8.12, 8.88], "PBEsol": [8.55, 8.55, 9.23], "LDA": [10.5, 10.4, 33.8]}, "mean_static_permittivity": {"r²SCAN+rVV10": 8.38, "PBEsol": 8.77, "LDA": 18.2}, "principal_static_permittivities": {"r²SCAN+rVV10": [7.49, 7.73, 9.91], "PBEsol": [7.8, 7.99, 10.5], "LDA": [10.4, 10.5, 33.8]}, "optical_permittivity_along_a_b_c": {"PBEsol on the r²SCAN+rVV10 structure": [3.15, 3.15, 3.19], "PBEsol": [3.16, 3.16, 3.2], "LDA": [3.15, 3.15, 3.22]}, "normal to the layers": {"static_permittivity's_numerical_range": {"r²SCAN+rVV10": [8.79, 8.89], "PBEsol": [9.12, 9.24], "LDA": [32.0, 35.8]}, "permittivity_between_fields_of_±1_MV_per_cm": {"r²SCAN+rVV10": 8.84, "PBEsol": 9.17, "LDA": 33.2}, "polarisation_gained_in_each_field_uC_per_cm2": {"r²SCAN+rVV10": [0.69, 0.69], "PBEsol": [0.72, 0.72], "LDA": [2.85, 2.85]}, "energy_stored_in_each_field_J_per_cm3": {"r²SCAN+rVV10": [0.35, 0.34], "PBEsol": [0.36, 0.36], "LDA": [1.41, 1.41]}}, "soft_mode_along_a_b_c_per_cm": {"r²SCAN+rVV10": [441, 441, 343], "PBEsol": [235, 235, 331], "LDA": [273, 296, 189]}, "its_share_of_the_ions'_permittivity": {"r²SCAN+rVV10": [0.14, 0.14, 0.36], "PBEsol": [0.1, 0.1, 0.34], "LDA": [0.46, 0.48, 0.93]}, "the_cell's_lowest_and_highest_optical_vibration_per_cm": {"PBEsol": [86, 948]}, "gap_eV": {"r²SCAN+rVV10": 5.19, "PBEsol": 4.25, "LDA": 4.96, "HSE06": 6.2, "dielectric-dependent hybrid": 7.61}, "dielectric-dependent_hybrid's_share_of_exact_exchange": 0.316, "space_group": {"r²SCAN+rVV10": "Cm, with a polar distortion", "PBEsol": "Cm, with a polar distortion", "LDA": "Cmc2_1, with a polar distortion"}, "a_b_c_A": {"r²SCAN+rVV10": [4.071, 4.071, 4.39], "PBEsol": [4.088, 4.088, 4.416], "LDA": [4.266, 4.241, 3.796]}, "angles_deg": {"r²SCAN+rVV10": [91.7, 91.7, 88.4], "PBEsol": [91.6, 91.6, 88.4], "LDA": [90.0, 90.0, 90.0]}, "volume_per_formula_unit_A3": {"r²SCAN+rVV10": 18.16, "PBEsol": 18.43, "LDA": 17.17}, "mean_polar_shift_of_Mg_along_a_b_c_A": {"r²SCAN+rVV10": [-0.092, -0.092, 0.248], "PBEsol": [-0.096, -0.096, 0.253], "LDA": [0.0, -0.121, 0.0]}, "polarisation_of_the_ions'_shifts_by_formal_charges_uC_per_cm2": {"r²SCAN+rVV10": 82.7, "PBEsol": 82.0, "LDA": 39.1}, "what_explains_them_in_r²SCAN+rVV10": {"by_element": {"Mg": {"mean_bond_A": 2.059, "shortest_bond_A": 1.992, "coordination": 5.4, "largest_shift_A": 0.33, "mean_PBEsol_born_charge_along_a_b_c_e": [1.97, 1.97, 1.96]}, "Be": {"mean_bond_A": 1.583, "shortest_bond_A": 1.575, "coordination": 3.0, "largest_shift_A": 0.87, "mean_PBEsol_born_charge_along_a_b_c_e": [1.86, 1.86, 1.79]}, "O": {"largest_shift_A": 0.27, "mean_PBEsol_born_charge_along_a_b_c_e": [-1.93, -1.93, -1.9]}}, "framework's_bonds": {"ideal": 72, "lost": 12, "new": 0}, "valence_edge": {"over_the_mean_potential_at_the_oxygen_cores_eV": 121.66, "elements'_shares": {"O": 0.96}}, "conduction_edge": {"over_the_mean_potential_at_the_oxygen_cores_eV": 126.85, "elements'_shares": {"O": 0.52, "Mg": 0.27, "Be": 0.21}}}, "changes": {"from": "rock-salt MgO, stress-free", "1000 over the mean static permittivity": {"r²SCAN+rVV10": 13.7, "PBEsol": 14.9, "LDA": -51.4, "methods_agree_on_the_sign": "no"}, "the gap, in eV": {"r²SCAN+rVV10": -0.56, "PBEsol": -0.4, "LDA": -0.08, "HSE06": -0.46, "dielectric-dependent hybrid": -0.5, "methods_agree_on_the_sign": "yes"}}, "r²SCAN+rVV10_structure": {"cell_A": [[4.07, 0.058, -0.064], [0.058, 4.07, -0.064], [-0.191, -0.191, 13.167]], "fractional_positions": {"Mg": "0.9957 0.9957 0.0000; 0.0132 0.5132 0.1776; 0.5132 0.0132 0.1776; 0.4957 0.4957 0.0000; 0.9957 0.4957 0.5000; 0.4957 0.9957 0.5000; 0.0132 0.0132 0.6776; 0.5132 0.5132 0.6776", "Be": "0.9133 0.9133 0.3616; 0.4133 0.4133 0.3616; 0.9133 0.4133 0.8616; 0.4133 0.9133 0.8616", "O": "0.5126 0.5126 0.1514; 0.4986 0.9986 0.9788; 0.9986 0.4986 0.9788; 0.0126 0.0126 0.1514; 0.4986 0.4986 0.4788; 0.5665 0.0665 0.3304; 0.0665 0.5665 0.3304; 0.9986 0.9986 0.4788; 0.5665 0.5665 0.8304; 0.5126 0.0126 0.6514; 0.0126 0.5126 0.6514; 0.0665 0.0665 0.8304"}}, "notes_on_the_results": {"doubts": ["The rock-salt cell ends in another form in the LDA than in r²SCAN+rVV10 and PBEsol, so their values are for different structures, in which some distances differ by about 0.9 Å or more, even at one volume.", "From some starts the learned potential relaxed the rock-salt cell into another structure, which it put about 161 meV per formula unit lower, so that cell is probably only metastable.", "The functionals end in different forms of the rock-salt cell, whose framework's bonds number 60 in r²SCAN+rVV10, 60 in PBEsol and 64 in the LDA.", "The functionals differ more than twofold on the static permittivity normal to the layers.", "The functionals differ more than twofold on the polarisation of its ions' shifts, so their static permittivities are for different states."]}, "run_times": ["a search with the learned potential PET-MAD, 3 runs (8 to 24 atoms): 26 to 62 s each on 16 vCPUs (AMD EPYC, Intel Xeon).", "PBEsol relaxation in VASP, 14 runs (8 to 24 atoms): 9 to 289 s each on 16 vCPUs (AMD EPYC, Intel Xeon).", "PBEsol forces on displaced atoms in VASP, 7 runs (16 to 24 atoms): 86 to 991 s each on 16 vCPUs (AMD EPYC).", "r²SCAN+rVV10 relaxation in VASP, 5 runs (8 to 24 atoms): 57 to 439 s each on 16 vCPUs (AMD EPYC, Intel Xeon).", "PBEsol permittivity and Born charges by perturbation theory in VASP, 6 runs (16 to 24 atoms): 111 to 287 s each on 16 vCPUs (AMD EPYC, Intel Xeon).", "r²SCAN+rVV10 forces on displaced atoms in VASP, 7 runs (16 to 24 atoms): 274 to 497 s each on 16 vCPUs (AMD EPYC, Intel Xeon).", "r²SCAN+rVV10 relaxation under constant forces in VASP, 4 runs (24 atoms): 278 to 337 s each on 16 vCPUs (AMD EPYC).", "PBEsol relaxation under constant forces in VASP, 4 runs (24 atoms): 73 to 112 s each on 16 vCPUs (AMD EPYC).", "LDA relaxation in VASP, 5 runs (8 to 24 atoms): 5 to 523 s each on 16 vCPUs (AMD EPYC, Intel Xeon).", "LDA forces on displaced atoms in VASP, 9 runs (16 to 24 atoms): 42 to 351 s each on 16 vCPUs (AMD EPYC, Intel Xeon).", "LDA permittivity and Born charges by perturbation theory in VASP (24 atoms): 132 s on 16 vCPUs (Intel Xeon).", "LDA relaxation under constant forces in VASP (24 atoms): 89 s on 16 vCPUs (AMD EPYC).", "a search with the learned potential PET-MAD, 16 runs (24 atoms): 98 to 265 s each on 32 vCPUs (AMD EPYC, Intel Xeon).", "r²SCAN+rVV10 levels on a fine mesh in VASP (24 atoms): 187 s on 16 vCPUs (AMD EPYC).", "PBEsol levels on a fine mesh in VASP, 4 runs (8 to 24 atoms): 25 to 126 s each on 16 vCPUs (AMD EPYC, Intel Xeon).", "LDA levels on a fine mesh in VASP (24 atoms): 102 s on 16 vCPUs (AMD EPYC).", "HSE06 single point in VASP, 3 runs (8 to 24 atoms): 30 to 144 s each on 32 vCPUs (AMD EPYC).", "dielectric-dependent hybrid single point in VASP (24 atoms): 139 s on 32 vCPUs (Intel Xeon).", "a relaxation with the learned potential PET-MAD (24 atoms): 44 s on 8 vCPUs (Intel Xeon)."]}